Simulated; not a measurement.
{"formula": "BaNi3Sb2", "space_group": "C2/m", "property": "orbital make-up of the electronic states", "method": {"name": "r²SCAN, with Löwdin's projections of the states", "program": "our DFT code", "known_error": "In our tests on 61 crystals, our DFT code and VASP agreed within 0.05 eV on a centre and 1 point on a share nine times in ten, but another choice of orbitals often changes a share by 10 to 60% of itself, and typically moves a centre by 0.1 eV, or by 0.3 for an early metal's d and 0.7 for a metal's p."}, "notes": ["Our DFT code projects the states on free atoms' orbitals, made orthogonal by Löwdin's method, and our own script averages over energy, so counts and shares are approximate.", "A shell's centre is the mean energy of the middle 80% of its filled states, over all its element's atoms, and its marks are the means around their 10% and 90% points. Its count includes its share of the bonds, so a formally empty shell has one too.", "Energies are from the Fermi level, and states are counted down to −12 eV, or −17 for Ba 5p, Sb 5s and Sb 5p. A shell may have gaps between its marks, so its centre is a mean and needn't be a level. Weight in a distant band can pull a mark far out, and the centre too.", "Densities of states are of both spins, and are converged to about 5%, except beside narrow peaks and in dips. Those at the Fermi level are averaged over about 0.1 eV, so beside a steep edge they take in its tail.", "The rest of the states lies in shells that aren't named, such as most elements' outer s, or in no orbital, as between the atoms. Most metals' empty p shells aren't projected on, so their neighbours' counts and shares take in part of that weight.", "The empty d shell of Ba is projected on for the shares, and not for the counts.", "The d shell of Ba is wide enough to take in part of the neighbours' states, so its weight at the Fermi level can be too high.", "These states are calculated without spin–orbit coupling, which would split Ba 5p and Sb 5p."], "structure": {"cell": {"a": 16.492, "b": 4.251, "c": 7.881, "beta": 113.98}, "sites": [["Ba", "4i", 0.1488, 0, 0.0724], ["Ni", "4i", 0.0259, 0, 0.3857], ["Ni", "4i", 0.3053, 0, 0.5351], ["Ni", "4i", 0.4177, 0, 0.3893], ["Sb", "4i", 0.1798, 0, 0.6423], ["Sb", "4i", 0.4709, 0, 0.7629]], "relaxed_in": "r²SCAN", "starting_structure": "a calculated one from the Alexandria database"}, "values": {"filled_shells": {"Ba 5p": {"electrons_per_atom": 6.0, "centre_eV": -13.91, "lower_mark_eV": -14.2, "upper_mark_eV": -13.3}, "Ni 3d": {"electrons_per_atom": 9.0, "centre_eV": -1.69, "lower_mark_eV": -3.3, "upper_mark_eV": -0.6}, "Sb 5s": {"electrons_per_atom": 1.7, "centre_eV": -9.98, "lower_mark_eV": -11.2, "upper_mark_eV": -6.1}, "Sb 5p": {"electrons_per_atom": 4.0, "centre_eV": -3.52, "lower_mark_eV": -5.6, "upper_mark_eV": -1.0}}, "states_at_the_fermi_level_per_eV_per_atom": 0.6, "mean_states_per_eV_per_atom_in_ranges_from_the_fermi_level": {"−1.5 to 0 eV": 1.63, "−0.3 to 0 eV": 0.79, "0 to 0.3 eV": 0.61, "0 to 1.5 eV": 0.42}, "shares_at_the_fermi_level_percent": {"Ni 3d": 58, "Sb 5p": 21, "Ba 5d": 12, "Sb 5s": 1, "the rest": 8}, "states_at_the_fermi_level_per_eV_per_atom_of_its_element": {"Ba 5d": 0.42, "Ni 3d": 0.7, "Sb 5s": 0.024, "Sb 5p": 0.38}}, "ground_state": {"method": "r²SCAN", "program": "our DFT code", "energy_above_hull_meV_per_atom": 63, "magnetic_order": "none"}, "notes_on_the_results": {"notes": ["Within 1.5 eV of the Fermi level the density of states, per eV and atom and averaged over about 0.1 eV, is highest (2.88) at −1.25 eV. It stays above half of that from −2.33 to −0.83 eV, which reaches beyond those 1.5 eV. Within 1.5 eV of the Fermi level it is lowest (0.20) at +1.45 eV."]}, "run_times": {"this_property": ["Our DFT code, r²SCAN single point with density of states, 2 runs (12 atoms, 405 k-points, 2,304-point k-mesh for the density of states): 66 s to 1.7 min each on 16 vCPUs (AMD EPYC).", "Of these, the runs added for the analysis of the shells (methods run: r²SCAN) used 27 vCPU-minutes.", "Of these, the runs added for the analysis of the Fermi level (methods run: r²SCAN) used 18 vCPU-minutes.", "A calculation may also rest on runs that weren't added for it."]}}